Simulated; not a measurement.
{"formula": "Pd12Pt3Zn", "space_group": "P4/mmm", "property": "magnetic ground state among collinear orders", "method": {"name": "r²SCAN", "program": "dft", "known_error": "On metals with no moment on V to Ni or in an f shell in our tests, it told rightly whether a magnet has a net moment or is an antiferromagnet in 4 of 7, gave moments to 7 of 18 that have no magnetic order, and made weak magnets' moments several times too large. Its competing phases and elements may have used any of our builds. Put on one zero, their energies agreed within 0.13 meV per atom in nine of ten, but about one magnetic run in fifty ended in another state."}, "notes": ["The moments are spins alone, and a site's is that within a sphere whose radius is about 0.4 of its atom's shortest bond.", "A label such as Pd1 counts that element's sites, in the structure's order.", "The values with spin–orbit coupling rest on a further run, with no atom moved and the spins started along c. All the others leave it out.", "The magnetic orders were compared without spin–orbit coupling, which is strong on Pt, and can change which is lowest."], "caution": "Some of these results are doubtful; see the notes after them.", "structure": {"cell": {"a": 3.9, "c": 15.653}, "sites": [["Pd", "1a", 0, 0, 0], ["Pd", "1b", 0, 0, 0.5], ["Pd", "2g", 0, 0, 0.2527], ["Pd", "4i", 0, 0.5, 0.1257], ["Pd", "4i", 0, 0.5, 0.3785], ["Pt", "1c", 0.5, 0.5, 0], ["Pt", "2h", 0.5, 0.5, 0.2506], ["Zn", "1d", 0.5, 0.5, 0.5]], "relaxed_in": "r²SCAN", "starting_structure": "a calculated one from the Alexandria database"}, "values": {"magnetic_order": "ferromagnetic", "kind_of_order_is_decided_in_this_method": false, "net_moment_μB_per_formula_unit": 3.96, "magnetisation_T": 0.19, "site_moments_μB": {"Pd1": 0.33, "Pd2": 0.2, "Pd3": 0.23, "Pd4": 0.34, "Pd5": 0.21, "Pt1": 0.39, "Pt2": 0.28}, "spin_polarisation_at_fermi_level_percent": -32, "with_spin_orbit": {"sizes_of_spin_moments_μB": {"Pd": 0.14, "Pt": 0.14}, "net_spin_moment_μB_per_formula_unit": 2.03}, "without_it_on_the_same_k_points": {"sizes_of_spin_moments_μB": {"Pd": {"from": 0.17, "to": 0.33}, "Pt": {"from": 0.25, "to": 0.37}}, "net_spin_moment_μB_per_formula_unit": 3.7}, "list_of_orders": [{"order": "another order (0.3 μB on only 7/12 of the Pd)", "energy_meV_per_magnetic_atom": -0.1}, {"order": "parallel spins (0.2 μB on only 11/12 of the Pd)", "energy_meV_per_magnetic_atom": 0}, {"order": "no moments", "energy_meV_per_magnetic_atom": 1.5}]}, "ground_state": {"method": "r²SCAN", "program": "dft", "energy_above_hull_meV_per_atom": 13}, "notes_on_the_results": {"notes": ["By their coarse meshes of k-points, the list's energies can be several meV off.", "The polarisation is averaged over about 0.1 eV, and is negative since it favours the minority spin.", "The magnetic order is undecided, since the lowest states are too close to rank with confidence. One of them has opposed spins and no net moment, and the values are for another. DFT often gives a metal weak moments that the real one lacks, so this one's may not be real.", "This is the lowest state found from 11 collinear starts. The list's distances and energies, per Pd or Pt atom, are from rougher runs with fewer k-points, on the structure relaxed from parallel spins. With the two compared states relaxed and with the full k-points, the best other state lies 0.4 meV per Pd or Pt atom higher."]}}